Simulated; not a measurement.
{"formula": "Sr2InRh3O8", "space_group": "R3m", "property": "effective masses", "method": {"name": "r²SCAN without spin–orbit coupling or phonons, as the bare bands' conductivity masses, averaged over each edge's carriers at 300 K", "program": "The DFT code and BoltzTraP2 26.3.1"}, "notes": ["A carrier's mass is the harmonic mean over directions.", "The distance to the next band is the least at one k-point, among the states within 0.1 eV of the edge.", "Coordinates of k are in the reciprocal axes of the conventional cell.", "The remaining notes are on the crystal's structure and ground state.", "The gap of an oxide of Zn, Cd, In or tetravalent Sn in r²SCAN is often half the real one."], "caution": "Some of these results are doubtful; see the notes after them.", "structure": {"cell": {"a": 6.311, "c": 17.296}, "sites": [["Sr", "3a", 0, 0, 0], ["Sr", "3a", 0, 0, 0.3423], ["In", "3a", 0, 0, 0.5177], ["Rh", "9b", 0.1642, 0.8358, 0.8264], ["O", "3a", 0, 0, 0.2114], ["O", "3a", 0, 0, 0.7716], ["O", "9b", 0.1663, 0.8337, 0.1006], ["O", "9b", 0.1799, 0.8201, 0.559]], "relaxed_in": "r²SCAN", "starting_structure": "a calculated one from the Alexandria database"}, "values": {"electron_mass_mₑ": 1.3, "electron_masses_by_direction_mₑ": {"in the ab plane": 1.1, "along c": 1.7}, "electron_density_of_states_mass_mₑ": 2.6, "effective_density_of_conduction_states_at_300_K_per_cm3": 1.1e+20, "conduction_bottom_at": "zone-boundary point k = (0, 0.5, 1)", "distance_to_the_next_conduction_band_eV": 0.25, "hole_mass_mₑ": 3.9, "hole_masses_by_direction_mₑ": {"in the ab plane": 2.7, "along c": 36}, "hole_density_of_states_mass_mₑ": 10, "effective_density_of_valence_states_at_300_K_per_cm3": 8e+20, "valence_top_at": "zone-boundary point k = (0, 0.5, 1)", "distance_to_the_next_valence_band_eV": 0.22}, "ground_state": {"method": "r²SCAN", "program": "dft", "energy_above_hull_meV_per_atom": 92, "magnetic_order": "none"}, "notes_on_the_results": {"notes": ["The gap of these bands, 1.56 eV, is well under HSE06's with spin–orbit coupling, 2.99, but HSE06 can overstate the gaps of such compounds, so either may be the nearer."], "on_the_method": {"known_error": "We have no test on bands as narrow as its holes', whose masses depend strongly on the functional, and whose real carriers often hop as small polarons."}}, "run_times": {"this_property": ["r²SCAN single point with band energies (14 atoms, 4×4×4 k-mesh, bands at 40 k-points): 19 s on 4 vCPUs (AMD EPYC).", "r²SCAN single point with band energies, 4 runs (14 atoms, 4×4×4 k-mesh): from 17 s (bands at 197 k-points) to 34 s (bands at 320 k-points) on 16 vCPUs (AMD EPYC), summing to 94 s.", "BoltzTraP2, band interpolation and Boltzmann transport (14 atoms, 6 bands, 392 irreducible k-points): 6 s on 4 vCPUs (AMD EPYC).", "Together these used 27 vCPU-minutes."]}}